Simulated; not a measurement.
{"formula": "Sc3Zr4TaN8", "space_group": "R-3m", "property": "optical response and colour of a metal", "method": {"name": "r²SCAN", "program": "dft", "known_error": "In our tests on 21 metals, its reflectance near 633 nm missed the measured one by 4 percentage points in the median, but by 19 to 28 in copper, TiN and AuAl₂, and in an earlier test by 38 in VN."}, "notes": ["The spectrum is that of independent particles, without local fields or spin–orbit coupling. The free electrons' damping isn't calculated, but taken as 0.1 eV. The transitions between bands are smeared by 0.1 eV, and their lifetimes, which would smooth peaks and dips, are left out.", "A reflectance is a flat surface's at normal incidence, and the colour is that of its mirror reflection in daylight. They and ε are means over polarisations. The film is free-standing and has that mean ε, and the sunlight is AM1.5G. The sphere is far smaller than the wavelength, and a value for a range is a mean over photon energy. The dip is the lowest clear local minimum from 390 to 750 nm, and its place is only rough.", "The lowest plasmon is taken as the first energy at which ε₁ rises through zero with an ε₂ under 2, or under 5 if that zero is sharp. The strongest peak of energy loss can lie far higher."], "values": {"unscreened_plasma_energy_of_free_electrons_eV": 6.04, "least_unscreened_plasma_energy_over_polarisations_eV": 5.94, "polarisation_of_plasmon_and_onset": "none, as they are those of the mean ε", "lowest_plasmon_eV": 2.77, "interband_onset_eV": null, "width_of_clear_window_above_plasmon_eV": 0.0, "reflectance_percent": {"450 nm": 19, "550 nm": 86, "633 nm": 91, "650 nm": 92}, "permittivity_at_633_nm": {"ε1": -9.7, "ε2": 1.5}, "dip_in_reflectance": {"wavelength_nm": 410, "reflectance_percent": 8}, "interband_ε2": {"0.5 eV": 119, "0.75 eV": 33, "1 eV": 12, "1.25 eV": 5.3, "1.5 eV": 2.7, "2 eV": 1.0, "3 eV": 1.5, "5 eV": 5.4}, "plasmonic_quality_−ε1/ε2_at_633_nm": 6.3, "colour_CIELAB": {"L*": 94, "a*": -14, "b*": 53, "C*": 55}, "sunlight_absorbed_by_an_opaque_piece_percent": 20, "daylight_through_a_10_nm_film_percent": 78, "width_of_hyperbolic_range_eV": 0.0, "absorption_of_a_small_sphere_in_water_um2_per_um3": {"400 to 700 nm": 55, "700 to 1350 nm": 1.4}, "mean_interband_ε2_from_800_to_2500_nm": 25}, "structure": {"cell": {"a": 6.392, "c": 15.66}, "sites": [["Sc", "9d", 0.5, 0, 0.5], ["Zr", "3a", 0, 0, 0], ["Zr", "9e", 0.5, 0, 0], ["Ta", "3b", 0, 0, 0.5], ["N", "6c", 0, 0, 0.2495], ["N", "18h", 0.1647, 0.8353, 0.5804]], "relaxed_in": "r²SCAN", "starting_structure": "a calculated one from the Alexandria database"}, "ground_state": {"method": "r²SCAN", "program": "dft", "energy_above_hull_meV_per_atom": 52, "magnetic_order": "none"}, "notes_on_the_results": {"notes": ["The free electrons' plasma energy is 6.04 eV (5.9 across c and 6.2 along c). With the transitions between bands, the lowest plasmon lies at 2.77 eV, where the mean ε₁ rises through zero and ε₂, with the free electrons' part, is 1.3. By axis, the lowest plasmons are: 2.78 eV across c and 2.75 eV along c.", "The mean ε₂ of the transitions between bands is already over 1 at 0.3 eV, the lowest energy that is looked at, so no onset is given. But it falls under 1 higher up. Counting only energies below 5 eV, it stays there longest from 2.04 eV, and that stretch ends at 2.73 eV. It is over 1 at the plasmon, so no clear window, in which it would stay under 1, opens there.", "Between 0.5 and 5 eV, a small sphere of it in water absorbs with its most prominent peak at 2.41 eV, where its cross-section for each volume is 283 μm² per μm³ and ε is −3.6 + 0.85i for the polarisation that absorbs most. The sphere's plasmon needs ε₁ near −3.5 and a small ε₂."]}, "run_times": {"this_property": ["r²SCAN single point with independent-particle optics (16 atoms, 7×7×7 k-mesh, 169 bands, k·p interpolation between the k-points): 2.0 min on 4 vCPUs (AMD EPYC)."]}}